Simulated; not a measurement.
{"film": "amorphous In–Ga oxide (In:Ga = 1:5)", "defect": "an oxygen vacancy", "method": "Plane-wave PAW DFT in VASP 6.6.1, with the potentials In_d, Ga_d_GW, Zn, O and H, at 450 eV, in a periodic amorphous cell of about 72 metal atoms, made self-consistent at the one k-point (¼, ¼, ¼). Each run begins with a rough one in PBEsol, which in a charged cell gives a BRMIX warning, as it starts from neutral atoms. Every run is a single point at a structure that r²SCAN relaxed in our DFT code, in a cell that a learned potential had quenched. A defect's structure is a minimum from a search about one site. It needn't be the lowest there, nor its charge the stable one. The cell has one defect for about 100 O, and a uniform background cancels any charge. Its O are matched to the perfect film's by the least movement, which also names any vacant site, and a distance from the defect is from the nearest of that site and its H. r²SCAN and LAK are meta-GGAs, and HSE06 is a screened hybrid. A shift is a core electron's binding energy, as XPS sees it, less its element's mean in the perfect cell. An initial-state shift has no hole, and is that of the depth of r²SCAN's 1s level, for the metals too. A shift with the hole comes from the cost in total energy of taking an electron from one atom's O 1s, In 3d, Ga 2p or Zn 2p shell and out of the cell, while the valence electrons relax, without spin, and the atoms and the other core electrons are held. That cost less the 1s level's depth is set against its mean over eight O, or two atoms of that metal, drawn at random from the perfect cell, and the difference is added to the initial-state shift. A defect's cell is aligned with the perfect one on the levels of the half of the atoms that lie furthest from the defect. The atoms described are any hydroxyl's O, the nearest metal to any H on metal and, where electrons are trapped, the nearby metal or pair of metals whose spheres gain most s electrons in r²SCAN. Beside an H, those must also match the metals that hold the electrons in our DFT code. If that leaves no O or no metal, the most changed one is added, which is that within 4 Å whose 1s level the defect moves most, up or down. In, Ga and Zn count as bonded to O within 2.65, 2.35 and 2.5 Å, and to H within 2.45, 2.2 and 2.25, and H to O within 1.3.", "film's_making": "The film is modelled by 8 cubic, periodic and stoichiometric cells of 180 atoms, with no surface and no hydrogen of their own. A learned potential cooled each from a melt, at 10 K/ps from 1,900 to 700 K, at no pressure. r²SCAN relaxed the cells to zero pressure, though a cube keeps a shear stress of about 1 GPa, and aged them: it put a vacancy (neutral, and +2) or a proton at each O, or a hydride beside each metal atom, relaxed, undid that and relaxed again, and kept any form that was over 0.04 eV lower with no O–O or metal–metal bond. A wider search can still find lower ones. A sputtered or ALD film isn't made so, and its structure may differ.", "known_errors": "An initial-state shift can have the wrong sign beside a defect: in our first 450 or so defects, r²SCAN's hole added 0.4 to 1.0 eV at a hydroxyl, and took 0.3 to 1.0 eV from a metal with trapped electrons, 0.2 ± 0.1 from a hydride's metal and 0.1 ± 0.2 from an O beside a vacancy. Beside a charged defect that was alone, with no free carriers, the shifts would be roughly 0.2 eV higher for each positive charge and lower for each negative one, which can be 100% of them, and that isn't added. The few drawn atoms leave the zero of the shifts with a hole unsure by about 0.04 eV, or 8% of a shift of 0.5 eV. In five defects' cells, a cutoff of 600 eV or four k-points moved r²SCAN's shifts by at most 0.01 eV, or 2% of their mean size. Between gases, such shifts were within about 5% of those of PySCF with all electrons, though each metal had only two or three gases. No larger cell was tried, and no second code has repeated a film.", "lab_check": "Against hydroxyls' measured O 1s shifts in eight crystalline hydroxides and oxyhydroxides, r²SCAN's were 14% (0.16 eV) off on average, mostly too small, which passes our bar of 25%. LAK's and HSE06's were 12% off. In amorphous InGaZnO₄, ZnGa₂O₄ and ZnAl₂O₄, seven separations of O 1s from a metal's line, less the same in that metal's own oxide, were 92% (0.23 eV) off in r²SCAN, which misses that bar, though the sources themselves scatter by 0.1 to 0.3 eV. The shifts of metal–metal bonds in GaSe and InSe had the right sign and were 33% too small, but are too few for a test. No shift at a vacancy or a hydride was checked.", "series": "XPS shifts: oxygen vacancies in amorphous In–Ga oxide (In:Ga = 1:5)", "cell": {"name": "cell 8, site 99", "atoms_with_no_defect": "In12 Ga60 O108", "side_Å": 12.98, "film's_density_g/cm³": 5.5}, "charge": "0", "metals_about_the_vacant_site_in_the_perfect_film": "InGa2", "atoms_within_4_Å_of_the_defect_or_described_below,_by_their_numbers_in_this_cell,_xyz_in_Å": "the vacant site: 0.00 0.00 0.00; Ga 26: 0.55 -0.45 -1.45; Ga 41: -0.83 -0.50 1.81; In 5: -0.99 1.73 -0.87; O 74: -1.94 -1.11 0.35; O 178: 1.20 -2.17 -0.93; O 120: 0.87 -0.47 2.53; O 89: -1.34 1.18 2.31; O 108: -0.76 -1.27 -2.54; Ga 66: -1.83 -2.06 -1.26; O 151: 2.17 0.18 -2.15; O 100: -0.13 3.09 0.79; Ga 58: 2.32 -2.29 0.49; O 136: 3.27 -0.73 0.41; O 165: -3.05 0.99 -1.26; Ga 68: 3.30 0.93 -0.60; O 132: -0.22 2.04 -2.93; O 176: 1.17 -2.94 1.82; O 72: 2.40 2.50 -1.18; Ga 53: 1.57 1.88 -2.76; Ga 12: -3.68 -0.35 -0.14; O 111: -1.91 -1.53 2.91; O 102: -1.13 -3.70 -1.00", "atoms": [{"line": "O 1s of atom 74", "is": "the most changed O within 4 Å", "neighbours_(and_how_many_O_each_metal_has)": "Ga at 1.87 Å (4 O), Ga at 1.93 Å (4 O), Ga at 1.95 Å (5 O)", "from_the_defect_Å": 2.26, "in_the_perfect_film": "Ga at 1.86 Å (4 O), Ga at 1.88 Å (5 O), Ga at 2.20 Å (5 O)", "moved_from_there_Å": 0.57, "initial-state_shift_in_r²SCAN_eV": 0.54, "of_which_the_change_from_the_perfect_film_eV": 0.58, "shift_with_the_hole_eV": {"r²SCAN": 0.39, "LAK": 0.38, "HSE06": 0.4}}, {"line": "Ga 2p of atom 26", "is": "a metal with a share of the trapped electrons", "neighbours": "O at 1.87, 1.89 and 1.91 Å; nearest metal In at 2.74 Å", "from_the_defect_Å": 1.62, "in_the_perfect_film": "O at 1.87, 1.89, 1.93, 1.97 and 2.04 Å; nearest metal Ga at 2.74 Å", "moved_from_there_Å": 0.27, "s_electrons_gained_in_r²SCAN": 0.14, "initial-state_shift_in_r²SCAN_eV": 0.27, "of_which_the_change_from_the_perfect_film_eV": 0.16, "shift_with_the_hole_eV": {"r²SCAN": -0.32, "LAK": -0.37, "HSE06": -0.33}}, {"line": "In 3d of atom 5", "is": "a metal with a share of the trapped electrons", "neighbours": "O at 2.14, 2.22, 2.23 and 2.31 Å; nearest metal Ga at 2.74 Å", "from_the_defect_Å": 2.18, "in_the_perfect_film": "O at 2.13, 2.13, 2.18, 2.18 and 2.20 Å; nearest metal Ga at 2.98 Å", "moved_from_there_Å": 0.37, "s_electrons_gained_in_r²SCAN": 0.12, "initial-state_shift_in_r²SCAN_eV": 0.26, "of_which_the_change_from_the_perfect_film_eV": 0.01, "shift_with_the_hole_eV": {"r²SCAN": -0.24, "LAK": -0.23, "HSE06": -0.27}}], "other_atoms_within_4_Å": {"columns": "the atom (and its neighbours), its distance from the defect in Å, its initial-state shift in r²SCAN, and the change in that from the perfect film, in eV", "rows": ["Ga 41 (4 O) 2.05 0.14 0.37", "O 178 (Ga3) 2.65 0.42 0.17", "O 120 (InGa2) 2.72 -0.23 0.33", "O 89 (Ga3) 2.92 -0.28 -0.11", "O 108 (Ga3) 2.94 0.15 0.08", "Ga 66 (4 O) 3.04 0.16 0.20", "O 151 (Ga3, was Ga4) 3.06 0.16 -0.27", "O 100 (InGa2) 3.19 -0.50 -0.32", "Ga 58 (4 O) 3.30 0.24 0.02", "O 136 (InGa2) 3.37 0.28 -0.03", "O 165 (InGa2) 3.45 -0.02 -0.23", "Ga 68 (5 O) 3.48 0.21 0.00", "O 132 (InGa2) 3.57 -0.38 -0.37", "O 176 (Ga3) 3.65 0.24 -0.06", "O 72 (InGa2) 3.66 0.15 -0.22", "Ga 53 (4 O) 3.69 -0.03 -0.24", "Ga 12 (5 O) 3.70 0.42 0.18", "O 111 (Ga3) 3.80 0.09 0.21", "O 102 (Ga3) 4.00 0.37 0.13"]}, "initial-state_shifts_in_r²SCAN_of_the_cell's_107_O": {"mean_change_from_the_perfect_film_of_the_14_within_4_Å_eV": -0.01, "greatest_eV": {"here": 0.76, "at_the_same_sites_in_the_perfect_film": 0.89}, "number_over_+0.8_eV": {"here": 0, "at_the_same_sites_in_the_perfect_film": 1}}, "mean_seconds_for_one_hole_on_16_vCPUs,_with_the_last_two_starting_from_r²SCAN's_orbitals": {"the start in PBEsol": 273, "r²SCAN": 401, "LAK": 601, "HSE06": 3395}, "run_times": ["r²SCAN ground state, with core levels and field gradients, in VASP, 2 runs (179 to 180 atoms): 610 to 735 s each on 16 vCPUs (AMD EPYC, Intel Xeon).", "single points with a core hole in r²SCAN, then LAK, then HSE06, in VASP, 3 runs (179 atoms): 3,950 to 5,321 s each on 16 vCPUs (AMD EPYC, Intel Xeon).", "LAK ground state, with core levels and field gradients, in VASP (179 atoms): 675 s on 16 vCPUs (AMD EPYC).", "HSE06 ground state, with core levels and field gradients, in VASP (179 atoms): 2,599 s on 16 vCPUs (Intel Xeon)."]}